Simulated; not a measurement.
{"formula": "La6Co2In", "space_group": "Immm", "property": "electric field gradients and quadrupole couplings", "method": {"name": "r²SCAN", "program": "dft", "known_error": "In our tests on 74 crystals, 83 quadrupole couplings of various elements lay typically 10% from the measured ones, and within 25% four times in five, though small ones can be far off."}, "notes": ["The gradients are for atoms at rest. Vzz is the tensor's principal value of largest size. A coupling is the size of eQVzz/h, for the isotope's tabulated quadrupole moment Q (Stone, IAEA, INDC(NDS)-0833, 2021). A site's number counts its element's sites in the structure's order.", "Spin–orbit coupling is left out, which can move the gradients at and beside In. In our tests it moved some heavy elements' by next to nothing, and Bi's in Bi₂Se₃ by over half.", "The remaining notes are on the crystal's structure and ground state.", "r²SCAN puts the magnetic metals Cr, Fe and Co too low in energy beside many of their compounds, so one that has been made can seem unstable, most of all where that element is among its competing phases."], "values": {"sites": {"La1": {"Vzz_1e21_V_per_m2": -12.0, "asymmetry": 0.06, "isotope": "139La", "quadrupole_coupling_size_MHz": 60.0, "highest_NQR_line_MHz": 12.9}, "La2": {"Vzz_1e21_V_per_m2": 3.52, "asymmetry": 0.33, "isotope": "139La", "quadrupole_coupling_size_MHz": 17.6, "highest_NQR_line_MHz": 3.72}, "La3": {"Vzz_1e21_V_per_m2": -6.67, "asymmetry": 0.46, "isotope": "139La", "quadrupole_coupling_size_MHz": 33.2, "highest_NQR_line_MHz": 6.96}, "Co1": {"Vzz_1e21_V_per_m2": 12.7, "asymmetry": 0.12, "isotope": "59Co", "quadrupole_coupling_size_MHz": 129, "highest_NQR_line_MHz": 27.6}, "Co2": {"Vzz_1e21_V_per_m2": -6.66, "asymmetry": 0.17, "isotope": "59Co", "quadrupole_coupling_size_MHz": 67.6, "highest_NQR_line_MHz": 14.4}, "In1": {"Vzz_1e21_V_per_m2": -3.32, "asymmetry": 0.28, "Vzz_axis": "along c", "isotope": "115In", "quadrupole_coupling_size_MHz": 61.9, "highest_NQR_line_MHz": 10.3}, "In2": {"Vzz_1e21_V_per_m2": 6.96, "asymmetry": 0.38, "Vzz_axis": "along c", "isotope": "115In", "quadrupole_coupling_size_MHz": 130, "highest_NQR_line_MHz": 21.4}}}, "structure": {"cell": {"a": 9.43, "b": 10.497, "c": 10.605}, "sites": [["La", "8l", 0, 0.2937, 0.2221], ["La", "8m", 0.1845, 0, 0.1681], ["La", "8n", 0.3025, 0.3282, 0], ["Co", "4g", 0, 0.2238, 0], ["Co", "4i", 0, 0, 0.3485], ["In", "2b", 0, 0.5, 0.5], ["In", "2d", 0.5, 0, 0.5]], "relaxed_in": "r²SCAN", "starting_structure": "a calculated one from the Alexandria database"}, "ground_state": {"method": "r²SCAN", "program": "dft", "energy_above_hull_meV_per_atom": 43, "magnetic_order": "none"}, "notes_on_the_results": {"notes": ["By Löwdin's projections, In1's p orbital along the axis of Vzz holds 0.84 electrons, and the two across it 0.81 each on average; In2's p orbital along the axis of Vzz holds 0.75 electrons, and the two across it 0.77 each on average. These counts move charge from anions to cations, so they compare only between sites with like neighbours, and to about 0.03 electron. In our tests an imbalance of under 0.2 electron followed the gradient poorly.", "At La1, La2, La3, Co1 and Co2, a coarser mesh of k-points may change the gradient by up to a quarter, or by 0.04 × 10²¹ V/m² where it is small."]}, "run_times": {"this_property": ["r²SCAN single point with electric field gradients, 2 runs (18 atoms): 33 s (192 k-points) and 56 s (360 k-points) on 16 vCPUs (Intel Xeon).", "r²SCAN single point (18 atoms, 192 k-points): 39 s on 16 vCPUs (AMD EPYC).", "Together these used 34 vCPU-minutes."]}}